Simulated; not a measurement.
{"film": "amorphous InGaZnO₄ of low density (5.24 g/cm³)", "defect": "one H in an oxygen vacancy", "method": "Plane-wave PAW DFT in VASP 6.6.1, with the potentials In_d, Ga_d_GW, Zn, O and H, at 450 eV, in a periodic amorphous cell of about 72 metal atoms, made self-consistent at the one k-point (¼, ¼, ¼). Each run begins with a rough one in PBEsol, which in a charged cell gives a BRMIX warning, as it starts from neutral atoms. Every run is a single point at a structure that r²SCAN relaxed in our DFT code, in a cell that a learned potential had quenched. A defect's structure is a minimum from a search about one site. It needn't be the lowest there, nor its charge the stable one. The cell has one defect for about 100 O, and a uniform background cancels any charge. Its O are matched to the perfect film's by the least movement, which also names any vacant site, and a distance from the defect is from the nearest of that site and its H. r²SCAN and LAK are meta-GGAs, and HSE06 is a screened hybrid. A shift is a core electron's binding energy, as XPS sees it, less its element's mean in the perfect cell. An initial-state shift has no hole, and is that of the depth of r²SCAN's 1s level, for the metals too. A shift with the hole comes from the cost in total energy of taking an electron from one atom's O 1s, In 3d, Ga 2p or Zn 2p shell and out of the cell, while the valence electrons relax, without spin, and the atoms and the other core electrons are held. That cost less the 1s level's depth is set against its mean over eight O, or two atoms of that metal, drawn at random from the perfect cell, and the difference is added to the initial-state shift. A defect's cell is aligned with the perfect one on the levels of the half of the atoms that lie furthest from the defect. The atoms described are any hydroxyl's O, the nearest metal to any H on metal and, where electrons are trapped, the nearby metal or pair of metals whose spheres gain most s electrons in r²SCAN. Beside an H, those must also match the metals that hold the electrons in our DFT code. If that leaves no O or no metal, the most changed one is added, which is that within 4 Å whose 1s level the defect moves most, up or down. In, Ga and Zn count as bonded to O within 2.65, 2.35 and 2.5 Å, and to H within 2.45, 2.2 and 2.25, and H to O within 1.3.", "film's_making": "The film is modelled by 8 cubic, periodic and stoichiometric cells of 168 atoms, with no surface and no hydrogen of their own. A learned potential cooled each from a melt, at 10 K/ps from 1,900 to 700 K, in a swollen box that it then released, which left it less dense, with wider voids. r²SCAN relaxed the cells to zero pressure, though a cube keeps a shear stress of about 1 GPa, and aged them: it put a vacancy (neutral, and +2) or a proton at each O, or a hydride beside each metal atom, relaxed, undid that and relaxed again, and kept any form that was over 0.04 eV lower with no O–O or metal–metal bond. A wider search can still find lower ones. A sputtered or ALD film isn't made so, and its structure may differ.", "known_errors": "An initial-state shift can have the wrong sign beside a defect: in our first 450 or so defects, r²SCAN's hole added 0.4 to 1.0 eV at a hydroxyl, and took 0.3 to 1.0 eV from a metal with trapped electrons, 0.2 ± 0.1 from a hydride's metal and 0.1 ± 0.2 from an O beside a vacancy. Beside a charged defect that was alone, with no free carriers, the shifts would be roughly 0.2 eV higher for each positive charge and lower for each negative one, which can be 100% of them, and that isn't added. The few drawn atoms leave the zero of the shifts with a hole unsure by about 0.04 eV, or 8% of a shift of 0.5 eV. In five defects' cells, a cutoff of 600 eV or four k-points moved r²SCAN's shifts by at most 0.01 eV, or 2% of their mean size. Between gases, such shifts were within about 5% of those of PySCF with all electrons, though each metal had only two or three gases. No larger cell was tried, and no second code has repeated a film.", "lab_check": "Against hydroxyls' measured O 1s shifts in eight crystalline hydroxides and oxyhydroxides, r²SCAN's were 14% (0.16 eV) off on average, mostly too small, which passes our bar of 25%. LAK's and HSE06's were 12% off. In amorphous InGaZnO₄, ZnGa₂O₄ and ZnAl₂O₄, seven separations of O 1s from a metal's line, less the same in that metal's own oxide, were 92% (0.23 eV) off in r²SCAN, which misses that bar, though the sources themselves scatter by 0.1 to 0.3 eV. The shifts of metal–metal bonds in GaSe and InSe had the right sign and were 33% too small, but are too few for a test. No shift at a vacancy or a hydride was checked.", "series": "XPS shifts: single H atoms in oxygen vacancies in amorphous InGaZnO₄ of low density (5.24 g/cm³)", "cell": {"name": "cell 2, site 101", "atoms_with_no_defect": "In24 Ga24 Zn24 O96", "side_Å": 13.11, "film's_density_g/cm³": 5.24}, "charge": "+1", "hydrogen_is": "H on metal", "metals_about_the_vacant_site_in_the_perfect_film": "InGa2Zn", "atoms_within_4_Å_of_the_defect_or_described_below,_by_their_numbers_in_this_cell,_xyz_in_Å": "the vacant site: 0.15 0.06 0.66; H 167: 0.00 0.00 0.00; Ga 32: -0.57 1.41 -0.69; Zn 56: -0.25 -1.88 -0.03; Ga 25: -0.90 -0.35 2.29; O 133: 0.81 0.34 2.56; In 13: 2.17 1.25 1.36; O 90: -2.41 0.43 1.55; O 120: -2.01 0.78 -1.72; O 96: -1.19 -2.14 1.79; O 157: 0.79 2.08 -1.80; O 89: 0.97 2.83 0.83; O 113: 1.33 -2.59 0.72; O 100: -1.33 -2.41 -1.47; O 109: -1.71 2.60 0.20; Zn 62: 2.42 0.95 -2.09; O 163: 3.38 0.97 -0.27; Zn 71: -2.52 -1.09 -2.21; O 159: -1.26 -0.09 4.08; Zn 51: -0.06 1.42 4.19; O 162: 0.88 -0.11 -3.83; O 102: -0.98 2.82 3.23", "about_this_form": ["This form is a minimum in r²SCAN, but not in HSE06. Relaxing it in HSE06 in our DFT code led to another structure, with a move of 0.6 Å. All values here, HSE06's included, are at r²SCAN's structure."], "atoms": [{"line": "O 1s of atom 133", "is": "the most changed O within 4 Å", "neighbours_(and_how_many_O_each_metal_has)": "Ga at 1.86 Å (4 O), In at 2.03 Å (4 O), Zn at 2.14 Å (4 O)", "from_the_defect_Å": 2.02, "in_the_perfect_film": "Ga at 1.96 Å (5 O), Zn at 2.00 Å (4 O), In at 2.03 Å (5 O)", "moved_from_there_Å": 1.07, "initial-state_shift_in_r²SCAN_eV": 0.0, "of_which_the_change_from_the_perfect_film_eV": 0.81, "shift_with_the_hole_eV": {"r²SCAN": -0.11, "LAK": -0.11, "HSE06": -0.11}}, {"line": "Ga 2p of atom 32", "is": "the nearest metal to an H on metal", "neighbours": "O at 1.88, 1.88 and 1.88 Å; H at 1.67 Å; nearest metal In at 3.07 Å", "from_the_defect_Å": 1.67, "in_the_perfect_film": "O at 1.86, 1.91, 1.91, 1.92 and 2.25 Å; nearest metal In at 3.08 Å", "moved_from_there_Å": 0.31, "initial-state_shift_in_r²SCAN_eV": 0.46, "of_which_the_change_from_the_perfect_film_eV": 0.55, "shift_with_the_hole_eV": {"r²SCAN": 0.21, "LAK": 0.22, "HSE06": 0.26}}], "other_atoms_within_4_Å": {"columns": "the atom (and its neighbours), its distance from the defect in Å, its initial-state shift in r²SCAN, and the change in that from the perfect film, in eV", "rows": ["Zn 56 (3 O and 1 H, was 4 O) 1.89 0.73 0.46", "Ga 25 (4 O) 1.98 0.13 0.04", "In 13 (4 O, was 5 O) 2.44 0.30 0.33", "O 90 (InGaZn, was In2GaZn) 2.74 0.12 0.15", "O 120 (InGaZn) 2.76 -0.27 0.41", "O 96 (InGaZn2) 2.81 0.60 0.30", "O 157 (GaZn3, was GaZn2) 2.87 0.49 0.57", "O 89 (InZn2, was InGaZn2) 2.89 -0.46 -0.19", "O 113 (In2Zn) 2.90 -0.21 0.05", "O 100 (GaZn2) 3.11 0.24 0.17", "O 109 (In2Ga, was In3Ga) 3.12 0.24 0.14", "Zn 62 (4 O) 3.34 0.09 0.16", "O 163 (In2Zn2) 3.48 0.28 0.17", "Zn 71 (4 O) 3.52 0.00 0.17", "O 159 (Ga2Zn) 3.71 -0.25 -0.17", "Zn 51 (4 O) 3.79 0.12 0.50", "O 162 (In2Zn) 3.93 -0.01 0.17", "O 102 (In2Zn2) 3.93 -0.27 0.04"]}, "initial-state_shifts_in_r²SCAN_of_the_cell's_95_O": {"mean_change_from_the_perfect_film_of_the_13_within_4_Å_eV": 0.2, "greatest_eV": {"here": 0.99, "at_the_same_sites_in_the_perfect_film": 0.97}, "number_over_+0.8_eV": {"here": 3, "at_the_same_sites_in_the_perfect_film": 1}}, "rough_addition_to_the_shifts_beside_the_defect_if_it_were_alone,_with_no_background_or_free_carriers,_as_a_point_charge_in_the_film's_calculated_static_permittivity_eV": 0.25, "mean_seconds_for_one_hole_on_16_vCPUs,_with_the_last_two_starting_from_r²SCAN's_orbitals": {"the start in PBEsol": 249, "r²SCAN": 409, "LAK": 500, "HSE06": 2536}, "run_times": ["r²SCAN ground state, with core levels and field gradients, in VASP, 2 runs (168 atoms): 664 to 1,088 s each on 16 vCPUs (AMD EPYC, Intel Xeon).", "single points with a core hole in r²SCAN, then LAK, then HSE06, in VASP, 2 runs (168 atoms): 3,220 to 4,170 s each on 16 vCPUs (AMD EPYC, Intel Xeon).", "LAK ground state, with core levels and field gradients, in VASP (168 atoms): 1,133 s on 16 vCPUs (Intel Xeon).", "HSE06 ground state, with core levels and field gradients, in VASP (168 atoms): 2,686 s on 16 vCPUs (Intel Xeon)."]}